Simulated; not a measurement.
{"formula": "YNb3Se6", "space_group": "P6_3/mcm", "property": "electric field gradients and quadrupole couplings", "method": {"name": "r²SCAN", "program": "dft", "known_error": "In our tests on 74 crystals, 83 quadrupole couplings of various elements lay typically 10% from the measured ones, and within 25% four times in five, though small ones can be far off."}, "notes": ["The gradients are for atoms at rest. Vzz is the tensor's principal value of largest size. A coupling is the size of eQVzz/h, for the isotope's tabulated quadrupole moment Q (Stone, IAEA, INDC(NDS)-0833, 2021). A site's number counts its element's sites in the structure's order."], "caution": "Some of these results are doubtful; see the notes after them.", "structure": {"cell": {"a": 6.078, "c": 14.319}, "sites": [["Y", "2b", 0, 0, 0], ["Nb", "2a", 0, 0, 0.25], ["Nb", "4c", "1/3", "2/3", 0.25], ["Se", "12k", 0.3394, 0, 0.134]], "relaxed_in": "r²SCAN", "starting_structure": "a guess, made by putting other elements into another crystal's structure, and relaxing or resizing it with learned potentials"}, "values": {"sites": {"Y": {"Vzz_1e21_V_per_m2": -7.82, "asymmetry": 0.0}, "Nb1": {"Vzz_1e21_V_per_m2": -4.3, "asymmetry": 0.0, "Vzz_axis": "along c", "isotope": "93Nb", "quadrupole_coupling_size_MHz": 33.3, "highest_NQR_line_MHz": 5.54}, "Nb2": {"Vzz_1e21_V_per_m2": -3.77, "asymmetry": 0.0, "Vzz_axis": "along c", "isotope": "93Nb", "quadrupole_coupling_size_MHz": 29.2, "highest_NQR_line_MHz": 4.86}, "Se": {"Vzz_1e21_V_per_m2": -3.29, "asymmetry": 0.92}}}, "ground_state": {"method": "r²SCAN", "program": "dft", "energy_above_hull_meV_per_atom": 0, "magnetic_order": "none"}, "notes_on_the_results": {"notes": ["By Löwdin's projections, Nb1's d orbitals hold 4.24 electrons, and dxy + dx²−y² − (dxz + dyz)/2 − dz² is −0.03, with z along the axis of Vzz; Nb2's d orbitals hold 4.27 electrons, and dxy + dx²−y² − (dxz + dyz)/2 − dz² is +0.01, with z along the axis of Vzz. These counts move charge from anions to cations, so they compare only between sites with like neighbours, and to about 0.03 electron. A positive imbalance makes Vzz more positive, but uneven p orbitals, which aren't counted, often outweigh it.", "Where the asymmetry is near 1, Vzz's sign and axis say little.", "The remaining notes are on the crystal's structure and ground state.", "In r²SCAN, a gap as narrow as this crystal's is often half the real one, or less."]}, "run_times": {"this_property": ["r²SCAN single point with electric field gradients (20 atoms, 108 k-points): 41 s on 4 vCPUs (Intel Xeon).", "r²SCAN single point (20 atoms, 108 k-points): 44 s on 4 vCPUs (Intel Xeon).", "Together these used 5.7 vCPU-minutes."]}}